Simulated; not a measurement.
{"formula": "Ca2ScCrO6", "space_group": "P2_1/c", "property": "electric field gradients and quadrupole couplings", "method": {"name": "r²SCAN+U (U = 1 eV on Cr)", "program": "dft", "known_error": "In our tests on 74 crystals, none a known magnet or with a U, 83 quadrupole couplings lay typically 10% from the measured ones, but small ones can be far off, and in four salts with nearly degenerate d orbitals Fe's Mössbauer splittings were mostly 1.6 to 3 times too large."}, "notes": ["The gradients are for atoms at rest. Vzz is the tensor's principal value of largest size. A coupling is the size of eQVzz/h, for the isotope's tabulated quadrupole moment Q (Stone, IAEA, INDC(NDS)-0833, 2021). A site's number counts its element's sites in the structure's order.", "The gradients are those of the magnetic state, whose order, uneven filling of the orbitals or slight distortion can give a site a gradient or an asymmetry that the structure's symmetry forbids. Where it makes a site's atoms differ, the largest is given. An NQR line leaves out the hyperfine field of that order, which would split it.", "The remaining notes are on the crystal's structure and ground state.", "r²SCAN+U can choose the wrong magnetic order, or give one to a crystal that really has none."], "caution": "Some of these results are doubtful; see the notes after them.", "structure": {"cell": {"a": 5.346, "b": 5.494, "c": 9.327, "beta": 124.47}, "sites": [["Ca", "4e", 0.2599, 0.0494, 0.7512], ["Sc", "2a", 0, 0, 0], ["Cr", "2d", 0.5, 0, 0.5], ["O", "4e", 0.1816, 0.0241, 0.262], ["O", "4e", 0.2647, 0.6885, 0.0395], ["O", "4e", 0.3526, 0.216, 0.0448]], "relaxed_in": "r²SCAN+U (U = 1 eV on Cr)", "starting_structure": "a calculated one from the Alexandria database"}, "values": {"sites": {"Ca": {"Vzz_1e21_V_per_m2": -2.26, "asymmetry": 0.23, "isotope": "43Ca", "quadrupole_coupling_size_MHz": 2.23, "highest_NQR_line_MHz": 0.476}, "Sc": {"Vzz_1e21_V_per_m2": 2.77, "asymmetry": 0.32, "Vzz_axis": "towards a neighbouring O", "isotope": "45Sc", "quadrupole_coupling_size_MHz": 14.7, "highest_NQR_line_MHz": 3.13}, "Cr": {"Vzz_1e21_V_per_m2": 7.01, "asymmetry": 0.31, "isotope": "53Cr", "quadrupole_coupling_size_MHz": 25.4, "highest_NQR_line_MHz": 12.9}, "O1": {"Vzz_1e21_V_per_m2": 4.38, "asymmetry": 0.58, "isotope": "17O", "quadrupole_coupling_size_MHz": 2.71, "highest_NQR_line_MHz": 0.768}, "O2": {"Vzz_1e21_V_per_m2": 2.41, "asymmetry": 0.51, "isotope": "17O", "quadrupole_coupling_size_MHz": 1.49, "highest_NQR_line_MHz": 0.427}, "O3": {"Vzz_1e21_V_per_m2": -4.61, "asymmetry": 0.87, "isotope": "17O", "quadrupole_coupling_size_MHz": 2.85, "highest_NQR_line_MHz": 0.77}}}, "ground_state": {"method": "r²SCAN+U", "program": "dft", "energy_above_hull_meV_per_atom": 84, "magnetic_order": "ferromagnetic"}, "notes_on_the_results": {"notes": ["Where the asymmetry is near 1, Vzz's sign and axis say little.", "The remaining notes are on the crystal's structure and ground state.", "The gap depends on the magnetic order: on the k-points of the final runs in r²SCAN+U, an order with opposed spins at +8.7 meV per Cr has a gap about 0.4 eV wider than the given order's.", "The electrons with a U may settle in several states, and this is the lowest that a search found in this cell.", "In our tests on oxides of tetravalent or pentavalent Cr, so narrow a gap in r²SCAN with a U was typically a quarter of HSE06's. So it may be several times too narrow, though the only one that we could set against measurement was too wide."]}, "run_times": {"this_property": ["r²SCAN+U single point with electric field gradients (20 atoms, 192 k-points, spin-polarised): 51 s on 16 vCPUs (AMD EPYC)."]}}